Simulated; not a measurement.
{"formula": "Li6NiFe(CO3)2(PO4)2", "space_group": "Pm", "property": "relaxed structure and formation energy", "method": {"name": "r²SCAN+U (U = 2.4 eV on Ni and 2.5 eV on Fe)", "program": "dft", "known_error": "On oxides and halides with a U in our tests, it missed measured formation enthalpies by 0.03 eV per atom and volumes by 1% on average. Its competing phases and elements may have used any of our builds. Put on one zero, their energies agreed within 0.13 meV per atom in nine of ten, but about one magnetic run in fifty ended in another state."}, "notes": ["A learned potential took the relaxation's first steps, and DFT finished it. No distortion of lower symmetry was looked for, except any that an order of spins or orbitals brings, so the crystal may be unstable against one.", "The hull is built from a list of measured and predicted phases of these elements, in the same method. Most of those were relaxed by a learned potential and then loosely by DFT, which in a few left the potential's cell as it was.", "The energies of the metals with a U, and of O₂, F₂ and Cl₂, each have a shift that is fitted to measured formation enthalpies.", "A label such as Li1 counts that element's sites, in the structure's order.", "Its gap is called direct or indirect in the zone of the magnetic cell, which is twice as large as the crystal's primitive cell and folds its bands.", "In our tests on oxides, the gap in r²SCAN with a U missed measured ones by 0.5 eV on average, and was about as often too wide as too narrow.", "r²SCAN+U can choose the wrong magnetic order, or give one to a crystal that really has none."], "caution": "Some of these results are doubtful; see the notes after them.", "structure": {"cell": {"a": 4.929, "b": 6.343, "c": 8.403, "beta": 96.29}, "sites": [["Li", "1a", 0, 0, 0], ["Li", "1b", 0.4053, 0.5, 0.2075], ["Li", "2c", 0.4736, 0.2392, 0.8312], ["Li", "2c", 0.9386, 0.2677, 0.377], ["Ni", "1a", 0.4135, 0, 0.4337], ["Fe", "1b", 0.992, 0.5, 0.771], ["C", "1a", 0.5278, 0, 0.1457], ["C", "1b", 0.8731, 0.5, 0.0672], ["P", "1a", 0.9368, 0, 0.6904], ["P", "1b", 0.476, 0.5, 0.5119], ["O", "1a", 0.0455, 0, 0.5278], ["O", "1a", 0.2771, 0, 0.1729], ["O", "1a", 0.599, 0, 0.003], ["O", "1a", 0.6211, 0, 0.6659], ["O", "1a", 0.7097, 0, 0.2694], ["O", "1b", 0.123, 0.5, 0.0395], ["O", "1b", 0.3777, 0.5, 0.6775], ["O", "1b", 0.6873, 0.5, 0.9454], ["O", "1b", 0.7924, 0.5, 0.5314], ["O", "1b", 0.8048, 0.5, 0.2101], ["O", "2c", 0.0417, 0.1876, 0.7979], ["O", "2c", 0.3662, 0.3114, 0.4076]], "relaxed_in": "r²SCAN+U (U = 2.4 eV on Ni and 2.5 eV on Fe)", "before_relaxation": {"source": "a calculated one from the Materials Project", "space_group": "Pm", "cell": {"a": 4.976, "b": 6.495, "c": 8.471, "beta": 95.59}, "sites": [["Li", "1a", 0, 0, 0], ["Li", "1b", 0.4288, 0.5, 0.2097], ["Li", "2c", 0.4729, 0.2307, 0.8311], ["Li", "2c", 0.9512, 0.2668, 0.378], ["Ni", "1a", 0.4202, 0, 0.4382], ["Fe", "1b", 0.9968, 0.5, 0.7687], ["C", "1a", 0.525, 0, 0.1476], ["C", "1b", 0.9, 0.5, 0.0688], ["P", "1a", 0.9417, 0, 0.6912], ["P", "1b", 0.4861, 0.5, 0.516], ["O", "1a", 0.0478, 0, 0.5261], ["O", "1a", 0.2747, 0, 0.1779], ["O", "1a", 0.5941, 0, 0.0037], ["O", "1a", 0.6256, 0, 0.6679], ["O", "1a", 0.7089, 0, 0.2691], ["O", "1b", 0.1496, 0.5, 0.0383], ["O", "1b", 0.3886, 0.5, 0.6836], ["O", "1b", 0.7135, 0.5, 0.9486], ["O", "1b", 0.8018, 0.5, 0.5337], ["O", "1b", 0.8321, 0.5, 0.2126], ["O", "2c", 0.0469, 0.185, 0.7966], ["O", "2c", 0.3786, 0.3129, 0.4134]]}}, "values": {"formation_energy_eV_per_atom": -2.185, "energy_above_hull_meV_per_atom": 52, "band_gap_eV": 2.69, "gap_is_direct": true, "least_direct_gap_eV": 2.69, "density_g_per_cm3": 2.96, "volume_Å3_per_atom": 10.04, "magnetic_order": "antiferromagnetic", "kind_of_order_is_decided_in_this_method": true, "net_moment_μB_per_formula_unit": 0.0, "dimensions_of_bonding": 3, "is_polar": true, "nearest_neighbours_Å": {"C–O": 1.28, "P–O": 1.52, "Li–O": 1.87, "Ni–O": 2.0, "Fe–O": 2.01}, "neighbours": {"Li1 and Li2": "4 O at 1.87 to 2.10 Å [LiO₄, with angles of 69 to 132°; 1 more O at 2.73 to 2.81 Å]", "Li3 and Li4": "5 O at 2.09 to 2.23 Å", "Ni": "6 O at 2.00 to 2.22 Å [NiO₆ octahedron, uneven bonds, angles 61 to 108°]", "Fe": "6 O at 2.01 to 2.28 Å [FeO₆ octahedron, uneven bonds, angles 59 to 110°]", "C1 and C2": "3 O at 1.28 to 1.30 Å", "P1 and P2": "4 O at 1.52 to 1.55 Å", "O1, O4 and O12": "1 P at 1.52 to 1.55 Å, 1 Ni at 2.00 to 2.10 Å and 2 Li at 2.09 to 2.23 Å", "O2": "1 C at 1.28 Å, 1 Li at 1.88 Å and 1 Ni at 2.22 Å", "O3 and O10": "1 C at 1.28 to 1.29 Å and 3 Li at 1.97 to 2.14 Å", "O5": "1 C at 1.30 Å, 1 Ni at 2.12 Å and 2 Li at 2.18 Å", "O6": "1 C at 1.28 Å, 1 Li at 1.87 Å and 1 Fe at 2.28 Å", "O7, O9 and O11": "1 P at 1.52 to 1.55 Å, 2 Li at 2.10 to 2.14 Å and 1 Fe at 2.01 to 2.14 Å", "O8": "1 C at 1.30 Å, 2 Li at 2.13 Å and 1 Fe at 2.21 Å"}, "shortest_distances_of_other_pairs_Å": {"Li–Ni": 2.89, "Li–Fe": 2.89, "Li–Li": 2.95}, "lowest_mixture_of_other_formulas": [{"formula": "Li3PO4", "space_group": "Pmn2_1", "share_of_atoms": 0.615, "formation_energy_eV_per_atom": -2.662, "structure_is_from": "the Materials Project"}, {"formula": "FeCO3", "space_group": "C2/c", "share_of_atoms": 0.192, "formation_energy_eV_per_atom": -1.61, "structure_is_from": "the Materials Project"}, {"formula": "NiCO3", "space_group": "R-3c", "share_of_atoms": 0.192, "formation_energy_eV_per_atom": -1.506, "structure_is_from": "the Materials Project"}], "energy_above_that_mixture_meV_per_atom": 52}, "notes_on_the_results": {"notes": ["Through its 4 to 5 O, each Li shares edges with 0 to 2 Li, 0 to 1 Ni, 0 to 1 Fe and 0 to 1 P, and corners with 2 to 4 Li (Li–O–Li 99 to 104°), 1 to 2 Ni, 1 to 2 Fe, 2 C and 0 to 3 P. Through its 6 O, Ni shares edges with 2 Li and 1 C, and corners with 7 Li and 4 P. Through its 6 O, Fe shares edges with 2 Li and 1 C, and corners with 7 Li and 4 P. Through its 3 O, C1 shares an edge with 1 Ni, and corners with 6 Li. Through its 3 O, C2 shares an edge with 1 Fe, and corners with 6 Li. Through its 4 O, each P shares an edge with 1 Li, and corners with 6 Li, 2 Ni and 2 Fe.", "The formation energy is relative to bcc Li, Ni's fitted energy, Fe's fitted energy, graphite, black P (measured enthalpies usually start from red P or else from white P, which lies higher) and O₂'s fitted energy.", "No other structure of this formula was found to lie lower.", "Occupations of the d shells' natural orbitals, out of 1 for each spin, with U = 2.5 eV on Fe and 2.4 eV on Ni: Ni, majority 1.00 × 4, 0.99 and minority 1.00 × 3, 0.14, 0.12; Fe, majority 1.00 × 4, 0.99 and minority 0.99, 0.13, 0.07, 0.03 × 2.", "The electrons with a U may settle in several states, and this is the lowest that a search found in this cell."]}, "run_times": {"relaxation_and_ground_state": ["The learned potential PET-OMat, first guess at the structure, which DFT may not use (26 atoms): 17 s on 4 vCPUs (AMD EPYC).", "r²SCAN+U single point, 5 runs (26 atoms, 36 k-points): from 23 s (light settings) to 64 s (spin-polarised) on 4 vCPUs (Intel Xeon), summing to 3.8 min.", "r²SCAN+U single point, 16 runs (spin-polarised): from 13 s (26 atoms, 40 k-points, light settings) to 3.3 min (52 atoms, 72 k-points) on 16 vCPUs, summing to 12 min.", "r²SCAN+U search for the lowest filling of the orbitals (26 atoms, 12 k-points, spin-polarised, light settings): 3.4 min on 4 vCPUs (Intel Xeon).", "r²SCAN+U search for the lowest filling of the orbitals (52 atoms, 9 k-points, spin-polarised, light settings): 51 s on 16 vCPUs (Intel Xeon).", "r²SCAN+U single point (26 atoms, 36 k-points, spin-polarised): 2.1 min on 4 vCPUs (Intel Xeon).", "r²SCAN+U relaxation (26 atoms, 36 k-points, spin-polarised, 6 steps): 28 s on 16 vCPUs (Intel Xeon).", "r²SCAN+U single point with band energies, 2 runs (52 atoms, 72 k-points, spin-polarised): 4.8 min (bands at 25 k-points) and 5.0 min (bands at 82 k-points) on 16 vCPUs (Intel Xeon).", "Together these used 6.7 vCPU-hours."]}}